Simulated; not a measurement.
{"material": "amorphous SiO₂/largely crystalline HfO₂ with an oxide layer of Tm, at 10.9×10¹⁴ cations/cm²", "family": "thinner and thicker dipole layers between amorphous silica and largely crystalline hafnia", "design": {"dopant": "Tm", "codopant": null, "share": 50, "cations": 12}, "added_cations_1e14_per_cm2": {"Tm": 10.88}, "method": "Learned potentials made this structure. NEP89 quenched the two films, and PET-MAD relaxed them, and then, with every mass set to 25 u, melted the middle of the stack at 5000 K, held it at 3200 K for 4.5 ps, cooled it to 1400 K in 9 ps and then to 100 K, and relaxed it. r²SCAN in our DFT code at 500 eV (PAW, Γ point, dipole correction) then relaxed it for up to 12 steps, towards 0.12 eV/Å. Atoms tagged 0 stayed where the potentials put them, and those tagged 2 moved as one body. The undoped stacks' and crystalline oxides' values were calculated beforehand in our DFT code, with the same PAW files. A threshold shift is the vacuum step of a blank, which is the same stack with a layer of HfO₂, less this stack's. The learned potential is poor for open 4f shells, so it melted Lu in place of Tm, and only the DFT relaxation tells the two apart. There Tm is trivalent, with its 4f electrons held in the core, so their levels are left out of the gap. The blank's layer has as many cations as this one. What HSE06 adds to the blank is taken from a blank with eight. No cell was tested for whether bonds still join the silica to the hafnia.", "check_against_measurements": "At this dose the method failed its check. With La, Al and Y, mean shifts from the blank were 0.37 V off, where predicting no shift gives 0.29, though the three came out in the measured order. From the stack with no layer, which wasn't the check's zero, they were 0.20 V off. The measured values were interpolated or scaled from other doses, and the other elements and quantities are unchecked at this one. No measured shift was compared for Tm.", "limits": "There is no silicon channel, gate metal or fixed charge, and the layer was put at the interface by hand. The potentials have no explicit long-range electrostatics. PET-MAD's energies favour large dipoles more than r²SCAN's do, so it probably exaggerates differences between layers. The slab's free faces can set its gap. The melt's height is fixed by an assumed volume for each oxide, which the added thickness mostly repeats.", "note": "This is one small glass. Its step scatters from glass to glass by 0.6 to 1.2 V, depending on the layer, so only the mean of many is a prediction. A state's shares are as our DFT code divides it among the atoms, and another division would give other shares.", "caution": "Some of these results are doubtful; see the notes after them.", "zero_of_the_shifts": "The blank only adds HfO₂ to HfO₂, which should shift nothing, yet its vacuum step lies 0.41 ± 0.05 V from that of the stack with no layer, for an unknown cause. So the zero of these shifts is unsure by about that much, and those from the blank were mostly more negative than the measured ones. This layer's mean shift is negative from the blank and positive from the stack with no layer, so the calculation doesn't show which way it moves a threshold.", "threshold_shift_of_all_cells_V": {"mean": -0.392, "standard_error": 0.08, "cells": 128, "mean_from_the_stack_with_no_layer": 0.018}, "r2SCAN": {"vacuum_step_hafnia_less_silica_eV": -1.339, "slab_gap_eV": 3.806, "highest_filled_state_shares": {"O": 0.95, "Si": 0.03, "Hf": 0.0, "Tm": 0.02}, "lowest_empty_state_shares": {"O": 0.43, "Si": 0.0, "Hf": 0.52, "Tm": 0.05}, "threshold_shift_V": 0.255, "largest_force_left_eV_per_angstrom": 2.679, "dopants": {"Tm": {"effective_coordination_number": 5.42, "oxygen_bond_angstrom": 2.212, "share_of_its_oxygens_on_Si": 0.4, "share_of_its_oxygens_on_Hf": 0.6}}, "Si_O_Si_bridges": 41, "oxygens_on_one_Si": 14, "O_O_bonds": 0}, "structure_from_the_learned_potentials": {"cell_angstrom": [10.5, 10.5, 30.0], "elements": "O O O Si O O Si O O Si Si Si O O Si Si O Si O Si O Si Si Si O O Si O Si O O O Si Si O O Si O O Si O O Si O O O O O O O O O O Si O Si Si O O Si O O O O O O O O Si O O O O O O O Hf Hf Hf Hf Hf Hf O Hf O Hf O O O O Hf O Hf O O O Hf O O Hf O O O O O O Hf Hf O O O O Hf Hf O O O O O O O O O O Hf O O O O O Hf Hf Hf Hf O Hf O Hf O O O O O Hf O O Tm O O O Tm O O Tm O O O Tm Tm O O Tm Tm O Tm Tm O O Tm Tm O O Tm O", "tags": "100100001000001110111101111100100010100001000010111100110001100001110101211222212111111212221122221122111111212121212111212221212211222212121221111111111111111111111111111111", "positions_angstrom": [[3.508, 4.189, 11.01], [1.394, 6.51, 7.352], [8.62, 4.161, 5.095], [10.116, 7.562, 11.071], [8.257, 10.079, 8.635], [5.277, 7.773, 5.567], [3.845, 8.242, 6.135], [9.301, 0.424, 6.533], [9.982, 6.234, 12.059], [4.896, 7.31, 8.845], [1.675, 0.043, 8.721], [8.517, 4.153, 8.223], [9.757, 8.275, 7.266], [2.667, 0.768, 7.684], [8.408, 10.01, 10.299], [7.039, 3.714, 10.646], [9.817, 0.123, 16.968], [6.628, 7.547, 6.421], [4.476, 5.86, 9.378], [3.231, 1.275, 10.954], [3.972, 2.029, 9.719], [7.52, 8.088, 17.326], [4.367, 3.67, 6.138], [4.517, 8.111, 11.75], [7.741, 2.924, 11.845], [0.552, 8.52, 11.999], [0.202, 5.14, 13.069], [6.616, 2.619, 15.914], [2.022, 5.938, 5.97], [6.277, 7.185, 7.988], [8.799, 8.444, 10.764], [3.202, 4.806, 6.003], [3.911, 0.792, 6.673], [8.727, 9.536, 7.184], [6.444, 2.717, 9.526], [3.847, 7.892, 7.739], [2.004, 3.827, 11.399], [3.892, 2.138, 5.715], [4.679, 3.568, 7.727], [0.535, 7.675, 8.073], [0.061, 2.708, 6.264], [1.775, 4.802, 12.727], [7.195, 4.681, 5.765], [7.486, 8.92, 6.353], [1.434, 8.998, 8.317], [0.747, 5.16, 5.253], [4.988, 10.437, 14.876], [3.81, 9.864, 5.892], [0.186, 7.139, 9.594], [6.991, 10.382, 10.883], [4.234, 6.506, 11.985], [4.304, 0.87, 12.034], [7.202, 4.192, 7.303], [10.064, 4.243, 5.914], [8.269, 9.837, 19.436], [1.796, 8.835, 12.938], [5.148, 2.332, 8.656], [7.341, 6.294, 5.704], [0.371, 0.977, 8.519], [4.554, 5.357, 10.908], [2.275, 0.16, 10.206], [2.702, 7.331, 5.38], [9.688, 4.899, 7.366], [8.979, 2.593, 8.34], [5.714, 4.137, 5.287], [1.704, 10.139, 13.944], [2.221, 7.774, 14.127], [8.277, 4.478, 9.802], [9.943, 1.676, 7.388], [6.913, 9.592, 17.431], [5.21, 1.019, 7.669], [4.952, 8.25, 10.166], [9.857, 0.817, 24.905], [9.835, 9.733, 21.364], [4.239, 7.459, 15.72], [1.108, 3.21, 22.889], [2.86, 4.628, 23.37], [1.108, 1.965, 24.477], [8.114, 7.21, 24.48], [9.584, 5.725, 19.483], [6.36, 4.629, 23.37], [4.414, 8.491, 20.687], [2.475, 5.522, 17.3], [8.363, 8.444, 20.844], [1.142, 10.224, 19.153], [6.415, 0.252, 19.217], [6.349, 9.334, 21.068], [8.119, 8.459, 22.898], [8.07, 4.274, 19.248], [1.11, 5.738, 23.09], [9.861, 9.874, 23.383], [1.111, 8.46, 22.897], [9.862, 0.577, 18.894], [1.069, 4.77, 19.403], [9.864, 8.506, 24.859], [2.859, 8.508, 24.853], [8.109, 1.963, 24.475], [2.858, 3.26, 24.845], [6.191, 1.757, 20.655], [8.044, 2.884, 20.724], [9.858, 3.259, 24.85], [4.609, 0.49, 23.086], [7.949, 4.924, 15.275], [0.601, 2.311, 18.687], [2.849, 2.009, 20.314], [5.252, 1.409, 17.858], [6.292, 5.509, 19.331], [3.475, 9.25, 15.167], [4.611, 5.742, 23.082], [10.123, 7.324, 20.465], [6.357, 3.259, 24.841], [4.784, 6.534, 20.119], [2.857, 9.876, 23.379], [4.811, 3.234, 16.93], [2.864, 6.065, 24.898], [7.742, 6.618, 20.182], [8.111, 0.486, 23.091], [9.772, 4.419, 21.17], [9.796, 1.88, 20.776], [2.597, 7.515, 19.825], [2.859, 0.82, 24.901], [4.472, 4.612, 15.412], [1.107, 0.488, 23.092], [4.607, 3.216, 22.887], [6.359, 9.877, 23.378], [6.291, 4.313, 21.159], [6.361, 6.066, 24.897], [4.574, 9.804, 19.184], [8.115, 3.21, 22.889], [8.112, 5.739, 23.086], [2.943, 5.658, 19.341], [4.512, 3.035, 20.812], [4.608, 1.965, 24.471], [4.612, 7.212, 24.476], [9.86, 6.064, 24.902], [9.861, 4.625, 23.375], [2.975, 9.677, 21.352], [1.111, 7.211, 24.481], [6.292, 4.619, 17.451], [6.362, 8.508, 24.85], [10.054, 2.694, 15.837], [4.61, 8.464, 22.894], [6.357, 0.819, 24.899], [0.993, 3.07, 20.639], [2.851, 2.517, 16.942], [4.466, 4.093, 19.017], [1.066, 3.771, 17.245], [7.664, 0.945, 14.054], [3.095, 8.855, 11.981], [5.558, 8.602, 12.832], [6.012, 6.12, 15.851], [0.4, 5.695, 14.612], [8.954, 7.506, 17.852], [9.789, 2.581, 10.9], [7.6, 7.707, 15.718], [9.533, 0.547, 10.823], [2.072, 2.22, 11.703], [0.724, 0.762, 15.661], [2.797, 5.944, 15.158], [9.934, 3.706, 12.938], [6.347, 7.076, 17.874], [1.146, 8.8, 20.704], [2.97, 0.696, 18.456], [2.918, 4.467, 21.186], [8.23, 3.002, 14.079], [8.208, 3.462, 17.194], [6.034, 4.804, 11.232], [8.002, 1.782, 18.718], [9.332, 6.382, 15.891], [6.688, 0.522, 15.863], [9.786, 5.044, 17.483], [2.466, 10.196, 16.56], [6.113, 0.127, 12.68], [0.793, 3.981, 10.387]]}, "structure_after_r2SCAN": {"cell_angstrom": [10.5, 10.5, 30.0], "elements": "O O O Si O O Si O O Si Si Si O O Si Si O Si O Si O Si Si Si O O Si O Si O O O Si Si O O Si O O Si O O Si O O O O O O O O O O Si O Si Si O O Si O O O O O O O O Si O O O O O O O Hf Hf Hf Hf Hf Hf O Hf O Hf O O O O Hf O Hf O O O Hf O O Hf O O O O O O Hf Hf O O O O Hf Hf O O O O O O O O O O Hf O O O O O Hf Hf Hf Hf O Hf O Hf O O O O O Hf O O Tm O O O Tm O O Tm O O O Tm Tm O O Tm Tm O Tm Tm O O Tm Tm O O Tm O", "tags": "100100001000001110111101111100100010100001000010111100110001100001110101211222212111111212221122221122111111212121212111212221212211222212121221111111111111111111111111111111", "positions_angstrom": [[3.552, 4.157, 10.917], [1.394, 6.51, 7.352], [8.62, 4.161, 5.095], [9.868, 7.405, 10.978], [8.257, 10.079, 8.635], [5.277, 7.773, 5.567], [3.845, 8.242, 6.135], [9.301, 0.424, 6.533], [9.69, 6.003, 11.859], [4.896, 7.31, 8.845], [1.675, 0.043, 8.721], [8.517, 4.153, 8.223], [9.757, 8.275, 7.266], [2.667, 0.768, 7.684], [8.221, 9.824, 10.291], [7.124, 3.67, 10.58], [9.504, -0.052, 16.309], [6.628, 7.547, 6.421], [4.642, 5.829, 9.404], [3.176, 1.32, 10.958], [4.01, 1.995, 9.741], [7.166, 7.77, 16.893], [4.367, 3.67, 6.138], [4.112, 8.065, 11.569], [7.921, 2.716, 11.576], [0.155, 8.295, 12.064], [0.099, 5.006, 12.789], [6.331, 2.235, 15.519], [2.022, 5.938, 5.97], [6.277, 7.185, 7.988], [8.531, 8.214, 10.609], [3.202, 4.806, 6.003], [3.911, 0.792, 6.673], [8.727, 9.536, 7.184], [6.469, 2.722, 9.457], [3.847, 7.892, 7.739], [1.972, 3.892, 11.099], [3.892, 2.138, 5.715], [4.679, 3.568, 7.727], [0.535, 7.675, 8.073], [0.061, 2.708, 6.264], [1.686, 4.941, 12.36], [7.195, 4.681, 5.765], [7.486, 8.92, 6.353], [1.434, 8.998, 8.317], [0.747, 5.16, 5.253], [5.327, 10.063, 14.866], [3.81, 9.864, 5.892], [0.133, 7.117, 9.565], [6.748, 10.145, 10.797], [4.275, 6.462, 11.963], [4.152, 0.97, 12.148], [7.202, 4.192, 7.303], [10.064, 4.243, 5.914], [7.967, 9.633, 19.014], [1.565, 8.733, 12.697], [5.148, 2.332, 8.656], [7.341, 6.294, 5.704], [0.371, 0.977, 8.519], [4.642, 5.286, 10.918], [2.241, 0.201, 10.203], [2.702, 7.331, 5.38], [9.688, 4.899, 7.366], [8.979, 2.593, 8.34], [5.714, 4.137, 5.287], [1.521, 10.141, 13.469], [2.166, 7.727, 13.865], [8.22, 4.591, 9.741], [9.943, 1.676, 7.388], [6.497, 9.228, 17.081], [5.21, 1.019, 7.669], [4.792, 8.292, 10.123], [9.531, 0.482, 24.399], [9.518, 9.421, 20.877], [4.21, 7.157, 15.344], [0.782, 2.875, 22.383], [2.534, 4.292, 22.864], [0.781, 1.629, 23.971], [7.787, 6.874, 23.974], [9.271, 5.394, 19.099], [6.034, 4.293, 22.864], [4.084, 8.163, 20.204], [2.207, 5.272, 16.873], [8.049, 8.148, 20.332], [0.778, 9.923, 18.581], [6.057, -0.055, 18.798], [6.021, 9.037, 20.571], [7.793, 8.123, 22.391], [7.763, 3.893, 18.816], [0.783, 5.402, 22.584], [9.534, 9.538, 22.877], [0.785, 8.124, 22.391], [9.532, 0.321, 18.294], [0.771, 4.455, 18.957], [9.537, 8.17, 24.353], [2.533, 8.172, 24.347], [7.783, 1.627, 23.969], [2.531, 2.925, 24.339], [6.001, 1.431, 20.266], [7.714, 2.579, 20.349], [9.532, 2.923, 24.344], [4.282, 0.154, 22.58], [7.789, 4.668, 14.898], [0.213, 2.072, 18.167], [2.465, 1.693, 19.837], [4.717, 1.352, 17.866], [5.966, 5.164, 18.882], [3.715, 8.979, 14.839], [4.285, 5.406, 22.576], [9.809, 7.003, 20.037], [6.03, 2.923, 24.335], [4.494, 6.235, 19.664], [2.531, 9.54, 22.873], [4.556, 2.82, 16.361], [2.538, 5.729, 24.392], [7.431, 6.283, 19.727], [7.785, 0.15, 22.585], [9.462, 4.082, 20.724], [9.413, 1.546, 20.184], [2.302, 7.224, 19.359], [2.532, 0.484, 24.395], [4.197, 4.297, 14.962], [0.78, 0.152, 22.586], [4.28, 2.88, 22.38], [6.032, 9.541, 22.872], [5.946, 3.988, 20.683], [6.034, 5.73, 24.391], [4.27, 9.421, 18.662], [7.788, 2.875, 22.383], [7.785, 5.403, 22.58], [2.642, 5.355, 18.899], [4.195, 2.677, 20.231], [4.281, 1.63, 23.965], [4.286, 6.876, 23.97], [9.533, 5.728, 24.396], [9.534, 4.29, 22.868], [2.657, 9.397, 20.833], [0.784, 6.875, 23.975], [5.962, 4.221, 17.005], [6.036, 8.172, 24.344], [9.758, 2.548, 15.426], [4.284, 8.128, 22.388], [6.03, 0.483, 24.393], [0.679, 2.74, 20.131], [2.408, 2.097, 16.266], [4.111, 3.851, 18.549], [0.776, 3.556, 16.766], [7.8, 0.754, 13.76], [2.624, 8.553, 11.47], [4.918, 8.774, 12.683], [5.83, 5.686, 15.391], [0.267, 5.504, 14.345], [8.644, 7.34, 17.433], [10.023, 2.255, 10.7], [7.305, 7.442, 15.276], [9.387, 0.268, 10.871], [1.932, 2.305, 11.525], [0.807, 0.612, 15.251], [2.627, 5.778, 14.782], [10.086, 3.466, 12.662], [6.085, 6.657, 17.402], [0.82, 8.517, 20.179], [2.696, 0.335, 17.983], [2.619, 4.121, 20.704], [8.319, 2.801, 13.75], [7.926, 3.253, 16.76], [6.066, 4.627, 11.348], [7.593, 1.322, 17.825], [9.115, 6.238, 15.536], [7.269, 0.247, 15.704], [9.484, 4.848, 17.097], [2.36, 9.857, 16.102], [6.018, 0.166, 12.658], [0.806, 3.945, 10.037]]}, "notes_on_the_results": {"known_limit": "Where our DFT code holds a lanthanide's 4f shell in the core, it uses pslibrary's PAW files with an added f projector. That projector was set by agreement with VASP, so a repeat in VASP isn't wholly independent. "}, "run_times": ["melt and quench of 2 cells with the learned potential PET-MAD, 64 runs (174 atoms): 3,238 to 5,021 s each on 4 vCPUs (AMD EPYC).", "r²SCAN relaxation in our DFT code, 128 runs (174 atoms): 156 to 1,093 s each on 16 vCPUs (AMD EPYC, Intel Xeon).", "HSE06 single point in our DFT code, 4 runs (174 atoms): 609 to 1,750 s each on 16 vCPUs (AMD EPYC, Intel Xeon)."]}